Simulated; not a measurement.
{"reaction": "[Ce(C₃H₃O₄)(OH)(H₂O)₆]²⁺ + C₃H₂O₄²⁻ ⇌ [Ce(C₃H₂O₄)₂(H₂O)₄] + 3 H₂O", "what": "Binding of C₃H₂O₄²⁻, to give Ce(IV) with 2 × malonate, at a net charge of 0", "ligand": {"name": "malonate", "as_a_neutral_molecule": "C₃H₄O₄", "SMILES_without_its_movable_protons,_and_with_its_donors_numbered": "[O-:1]C(=[O:2])CC([O-:3])=[O:4]"}, "about": "An equilibrium in water at 25 °C and infinite dilution, of the sort that decides what wet etches, cleans and polishes dissolve and keep in solution. A complex here has one central atom, and is given in its lowest form found, with whatever number of bound waters that has. Ions and ligands are crossed to fill series, so many of these species would really precipitate, polymerise or react further, or form too slowly to be seen, and none of that is considered.", "series": ["Binding of C₃H₂O₄²⁻, to give M(IV) with 2 × malonate, at a net charge of 0", "Binding of L, with a charge of −2, to give Ce(IV) with 2 × L, at a net charge of 0", "Binding of C₃H₂O₄²⁻, to give Ce(IV) with n × malonate, at a net charge of +4 − 2n"], "method": {"solvent": "There are two models of the water, both inside a continuum. The fuller one gives each solute 12 explicit outer waters, beyond any that are bound to its centre. The other has no outer waters. The continuum has no hydrogen bonds, and hydrates small or highly charged ions too weakly, so without outer waters a reaction that neutralises charge is often too favourable by many powers of ten.", "structures": "The learned potential OrbMol-v2, with a cheap continuum and corrections from DFT, searched the number of bound waters, the donors, the protons' places, the shape and the conformation. The lowest forms were then relaxed in B3LYP-D4 by PySCF, in C-PCM water with SMD's radii, with def2-SVP on H to F, def2-TZVP on heavier atoms (less the main groups' f functions), and diffuse functions on N, chalcogens and halogens. They were ranked by their free energy in ωB97M-V, the main method, less 8 kJ/mol for each bound water, which is our estimate of its gain from outer waters. The lowest was given outer waters, as were any close second and any likely form with one or two more bound waters, which may last only among outer ones. The lowest of those was then taken, by that method and the potential's vibrations, or by DFT's own where those were in doubt. It's used in every method. The model with no outer waters uses the form from which that cluster was begun, which needn't be its own lowest. Except under its clusters, a species is described below as it is with no outer waters.", "outer_waters": "The learned potential searched about 250 arrangements of the outer waters on that form, and B3LYP-D4 relaxed the whole of the likeliest cluster in which the solute keeps its protons and ligands. Its vibrations are from one-sided differences of DFT's forces, less the potential's estimate of their anharmonic error. A solute X has the chemical potential of X(H₂O)₁₂, less that of (H₂O)₁₂ at a twelfth of the liquid's concentration. One minimum so stands for the liquid's many arrangements. Bound waters may come off as it relaxes, which leaves more than 12 outer ones, and those further ones are subtracted at water's own chemical potential. The solute's conformation isn't searched again among the waters, so it may keep an inner hydrogen bond that they would really open. A free ligand, or an ion with only water's ligands, usually has the mean of two or three independent searches. Any CCSD(T) value with outer waters is ωB97M-V's, plus what CCSD(T) changes in the reaction without them, in which each proton is for this counted as H₃O⁺ less H₂O. There is none if a species has another form among the waters.", "free_energies": "All methods share the terms for nuclear motion: a rigid rotor with B3LYP-D4's unscaled harmonic vibrations, from differences of its forces, with Grimme's free-rotor entropy for modes under about 100 cm⁻¹. Small imaginary wavenumbers, which waters' nearly free turns often give, count as real. The terms include the spin's multiplicity and the symmetry number, which for a complex and its clusters is that of its donors on the nearest ideal polyhedron, halved if it's chiral and its ligand isn't. A linear complex has the whole molecule's, if that is larger. Other forms, conformers and orbital degeneracy aren't counted. Solutes are at 1 mol/L, and water is the pure liquid.", "stand_ins": "So it searched again, with a closed-shell element standing in for the centre, for the forms and outer waters of [Ce(C₃H₃O₄)(OH)(H₂O)₆]²⁺, and for the forms and outer waters of [Ce(C₃H₂O₄)₂(H₂O)₄]. DFT relaxed both results with the real element, and the second was taken if it was clearly lower or a new form.", "energies": "Final energies are single points by PySCF, in the def2-TZVPD basis with density fitting, in SMD's continuum of water at 25 °C, with SMD18's radii for Br and I and at least 2 Å for each metal. Elements past Kr have def2's scalar-relativistic core potentials, and there is no other relativity, no spin–orbit coupling and no counterpoise correction. The second continuum is C-PCM, with 1.2 times the van der Waals radii (1.32 Å for H, and at least 2.4 Å for metals) and no surface tensions. The values in a vacuum are on the same structures. There most ions with two or more negative charges don't bind their last electrons, which only the basis holds in. Ce has def2-TZVP, with no diffuse functions.", "water": "With outer waters, a water molecule's chemical potential is the step from (H₂O)₁₂ to (H₂O)₁₃, by the means of about 16 searches of each. Without them, it's that of one molecule in the continuum, at 55.34 mol/L.", "properties": "Charges, spins and Wiberg's bond orders are of ωB97M-V's orbitals in SMD, in intrinsic atomic orbitals that are built on the free atoms' Hartree–Fock orbitals. The frontier levels are that calculation's too, where the lowest empty one is often a diffuse state, and the dipole is about the centre of mass.", "tests": "Of 464 species that were searched again with twice the starts, 13 came out over 14 kJ/mol lower with outer waters, which is 2.5 powers of ten in a constant, and 13 as much higher. The largest fall was 25 kJ/mol. Of 925 searches of outer waters on ions that had several, 1 ended over 25 kJ/mol above their middle one, or the lower of two. Such a stray is left out, but wouldn't be noticed in a complex with a ligand, which nearly always has only one. In 189 reactions with no outer waters, ωB97M-V/def2-QZVPPD was 2.9 kJ/mol from the main method on average (4.2% of their free energies' mean size). In 189 reactions with no outer waters, ωB97M-V by Psi4 was 0.9 kJ/mol from the main method on average (1.3% of their free energies' mean size).", "runs": "The runs below include those on rival forms, whose warnings needn't apply to the forms that are used."}, "results": [{"model": "with 12 outer waters", "equation": "[Ce(C₃H₃O₄)(OH)(H₂O)₆]²⁺ + C₃H₂O₄²⁻ ⇌ [Ce(C₃H₂O₄)₂(H₂O)₄] + 3 H₂O", "known_error": "Against 553 binding constants that were measured, or follow from measured constants, ωB97M-V's values with 12 outer waters were 2.5 powers of ten off on average (50% of their mean size), with a mean error of +1.8. The other methods' average misses were: PBE0-D3(BJ) 3.3, r²SCAN-D4 2.9, CCSD(T) 2.5 (on 131). Between like-charged cases that differ only in the ion or the ligand, the 2741 changes were off by 67% of their measured mean size, and 92% of the 1754 of a power of ten or more had the right sign. Within one oxidation state, the 2708 changes were off by 67% of their measured mean size, and 92% of the 1736 of a power of ten or more had the right sign. The check of ωB97M-V, whose marks were 2 powers of ten, 50% and 85%, was missed. For the 172 with a ligand that we class, like this one, as binding by two donors, the mean error was +2.3, with a standard deviation of 1.8. For the 77 with this case's charges, the mean error was +2.1, with a standard deviation of 2.1. For the 6 with this ligand, the mean error was +1.2, with a standard deviation of 2.1. Too few have this ion to give an error for those.", "scatter": "Independent searches of one solute's outer waters scatter by about 6 kJ/mol, which here is a standard deviation of about 1.5 in the value.", "log₁₀ K of binding": {"ωB97M-V": 10.0, "PBE0-D3(BJ)": 12.5, "r²SCAN-D4": 12.8}, "agreement": "The 3 methods agree in sign, and span 2.8, or 28% of ωB97M-V's value. They share the structures and the model of the water, whose errors aren't in that spread."}, {"model": "with no outer waters", "equation": "[Ce(C₃H₃O₄)(OH)(H₂O)₆]²⁺ + C₃H₂O₄²⁻ ⇌ [Ce(C₃H₂O₄)₂(H₂O)₄] + 3 H₂O", "known_error": "Against 553 binding constants that were measured, or follow from measured constants, ωB97M-V's values with no outer waters were 9.3 powers of ten off on average (185% of their mean size), with a mean error of +9.3. The other methods' average misses were: PBE0-D3(BJ) 10.0, r²SCAN-D4 10.1, LC-ωPBE-D3(BJ) 10.4, CCSD(T) 9.1 (on 188). Between like-charged cases that differ only in the ion or the ligand, the 2741 changes were off by 121% of their measured mean size, and 93% of the 1754 of a power of ten or more had the right sign. Within one oxidation state, the 2708 changes were off by 120% of their measured mean size, and 93% of the 1736 of a power of ten or more had the right sign. The check of ωB97M-V, whose marks were 2 powers of ten, 50% and 85%, was missed. For the 172 with a ligand that we class, like this one, as binding by two donors, the mean error was +9.8, with a standard deviation of 4.6. For the 77 with this case's charges, the mean error was +10.2, with a standard deviation of 3.4. For the 6 with this ligand, the mean error was +11.8, with a standard deviation of 3.9. Too few have this ion to give an error for those.", "log₁₀ K of binding": {"ωB97M-V": 20.5, "PBE0-D3(BJ)": 21.4, "r²SCAN-D4": 22.2, "LC-ωPBE-D3(BJ)": 20.8}, "agreement": "The 4 methods agree in sign, and span 1.7, or 8% of ωB97M-V's value. They share the structures and the model of the water, whose errors aren't in that spread.", "in_another_continuum": {"ωB97M-V in C-PCM": 28.6}}], "free_energy's_parts_kJ_per_mol": {"ωB97M-V energy in a vacuum": -1485.9, "ωB97M-V SMD solvation": 1401.3, "B3LYP-D4 nuclear motion, with spin and symmetry": -32.4, "total with no outer waters": -116.9, "ωB97M-V change to the model with outer waters": 59.7, "total with 12 outer waters": -57.3}, "species": [{"species": "[Ce(C₃H₃O₄)(OH)(H₂O)₆]²⁺", "spin": "singlet", "coordination_number": 8, "shape": "square antiprismatic", "bonds_to_the_centre": [{"donor": "carboxyl O of C₃H₃O₄", "B3LYP-D4_lengths_Å": [2.288], "ωB97M-V_bond_orders": [0.66]}, {"donor": "OH", "B3LYP-D4_lengths_Å": [2.063], "ωB97M-V_bond_orders": [1.34]}, {"donor": "H₂O", "B3LYP-D4_lengths_Å": [2.464, 2.502, 2.505, 2.511, 2.537, 2.56], "ωB97M-V_bond_orders": [0.42, 0.39, 0.37, 0.37, 0.35, 0.33]}], "ωB97M-V_charges_e": {"Ce": 1.45, "C₃H₃O₄": -0.42, "H₂O, on average": 0.19, "OH": -0.17}, "the_ligands'_movable_protons_are_on": {"carboxyl O": 1}, "most_positive_proton": {"on": "O", "ωB97M-V_charge_e": 0.436, "B3LYP-D4_bond_length_Å": 0.971}, "ωB97M-V_levels_eV": {"highest filled": -10.827, "lowest empty": -2.04}, "ωB97M-V_dipole_D": 19.6, "ωB97M-V_SMD_solvation_energy_kJ_per_mol": -973.4, "B3LYP-D4_zero_point_energy_kJ_per_mol": 584.8, "symmetry_number": 0.5, "searched": {"relaxations by the learned potential": 880, "constitutions ranked by DFT": 128, "forms that DFT began to relax": 26}, "other_forms": [{"form": "[Ce(C₃H₃O₄)(OH)(H₂O)₆]²⁺", "spin": "singlet", "shape": "tricapped trigonal prismatic", "donors": {"carboxyl O of C₃H₃O₄": 2, "H₂O": 6, "OH": 1}, "the_ligands'_movable_protons_are_on": {"carboxyl O": 1}, "free_energy_above_it_with_no_outer_waters_kJ_per_mol": {"ωB97M-V": 0.8, "PBE0-D3(BJ)": 10.2, "r²SCAN-D4": 2.6, "LC-ωPBE-D3(BJ)": 6.4}}, {"form": "[Ce(C₃H₂O₄)(H₂O)₇]²⁺", "spin": "singlet", "shape": "tricapped trigonal prismatic", "donors": {"carboxyl O of C₃H₂O₄": 2, "H₂O": 7}, "free_energy_above_it_with_no_outer_waters_kJ_per_mol": {"ωB97M-V": 16.0, "PBE0-D3(BJ)": 20.3, "r²SCAN-D4": 9.8, "LC-ωPBE-D3(BJ)": 23.7}}, {"form": "[Ce(C₃H₃O₄)(OH)(H₂O)₅]²⁺", "spin": "singlet", "shape": "pentagonal bipyramidal", "donors": {"carboxyl O of C₃H₃O₄": 1, "H₂O": 5, "OH": 1}, "the_ligands'_movable_protons_are_on": {"carboxyl O": 1}, "free_energy_above_it_with_no_outer_waters_kJ_per_mol": {"ωB97M-V": 13.0, "PBE0-D3(BJ)": 8.0, "r²SCAN-D4": 15.8, "LC-ωPBE-D3(BJ)": 6.4}}], "forms_compared_with_outer_waters": {"about": "Each is from its own search, and as DFT left it. Their free energies are by ωB97M-V and the learned potential's vibrations, and are unsure by about 10 kJ/mol. ", "forms": [{"form": "[Ce(C₃H₃O₄)(OH)(H₂O)₆]²⁺", "spin": "singlet", "shape": "dodecahedral", "donors": {"carboxyl O of C₃H₃O₄": 1, "H₂O": 6, "OH": 1}, "the_ligands'_movable_protons_are_on": {"carboxyl O": 1}, "free_energy_kJ_per_mol": 0}, {"form": "[Ce(C₃H₃O₄)(OH)(H₂O)₆]²⁺", "spin": "singlet", "shape": "tricapped trigonal prismatic", "donors": {"carboxyl O of C₃H₃O₄": 2, "H₂O": 6, "OH": 1}, "the_ligands'_movable_protons_are_on": {"carboxyl O": 1}, "free_energy_kJ_per_mol": 17}, {"form": "[Ce(C₃H₃O₄)(OH)(H₂O)₇]²⁺", "spin": "singlet", "shape": "tricapped trigonal prismatic", "donors": {"carboxyl O of C₃H₃O₄": 1, "H₂O": 7, "OH": 1}, "the_ligands'_movable_protons_are_on": {"carboxyl O": 1}, "free_energy_kJ_per_mol": 24}]}, "its_clusters_with_outer_waters": [{"hydrogen_bonds_given_to_the_outer_waters": 10, "hydrogen_bonds_taken_from_them": 1, "ωB97M-V_charge_on_them_e": 0.72, "B3LYP-D4_bonds_to_the_centre_Å": {"carboxyl O of C₃H₃O₄": [2.309], "OH": [2.057], "H₂O": [2.445, 2.471, 2.489, 2.523, 2.535, 2.587]}, "ωB97M-V_chemical_potential_less_that_with_no_outer_waters_kJ_per_mol": -24.3}]}, {"species": "C₃H₂O₄²⁻", "spin": "singlet", "ωB97M-V_most_negative_donor's_charge_e": -0.79, "ωB97M-V_levels_eV": {"highest filled": -9.178, "lowest empty": 1.145}, "ωB97M-V_dipole_D": 4.65, "ωB97M-V_SMD_solvation_energy_kJ_per_mol": -908.0, "B3LYP-D4_zero_point_energy_kJ_per_mol": 134.9, "symmetry_number": 1, "searched": {"relaxations by the learned potential": 176, "constitutions ranked by DFT": 1, "forms that DFT began to relax": 2}, "its_clusters_with_outer_waters": [{"hydrogen_bonds_given_to_the_outer_waters": 0, "hydrogen_bonds_taken_from_them": 9, "ωB97M-V_charge_on_them_e": -0.65, "ωB97M-V_chemical_potential_less_that_with_no_outer_waters_kJ_per_mol": -29.5}, {"hydrogen_bonds_given_to_the_outer_waters": 0, "hydrogen_bonds_taken_from_them": 9, "ωB97M-V_charge_on_them_e": -0.65, "ωB97M-V_chemical_potential_less_that_with_no_outer_waters_kJ_per_mol": -34.2}, {"hydrogen_bonds_given_to_the_outer_waters": 0, "hydrogen_bonds_taken_from_them": 9, "ωB97M-V_charge_on_them_e": -0.63, "ωB97M-V_chemical_potential_less_that_with_no_outer_waters_kJ_per_mol": -34.3}]}, {"species": "[Ce(C₃H₂O₄)₂(H₂O)₄]", "spin": "singlet", "coordination_number": 8, "shape": "square antiprismatic", "bonds_to_the_centre": [{"donor": "carboxyl O of C₃H₂O₄", "B3LYP-D4_lengths_Å": [2.255, 2.259, 2.264, 2.264], "ωB97M-V_bond_orders": [0.73, 0.72, 0.72, 0.72]}, {"donor": "H₂O", "B3LYP-D4_lengths_Å": [2.534, 2.541, 2.582, 2.583], "ωB97M-V_bond_orders": [0.35, 0.34, 0.32, 0.32]}], "ωB97M-V_charges_e": {"Ce": 1.39, "C₃H₂O₄, on average": -1.08, "H₂O, on average": 0.19}, "most_positive_proton": {"on": "O", "ωB97M-V_charge_e": 0.434, "B3LYP-D4_bond_length_Å": 0.971}, "ωB97M-V_levels_eV": {"highest filled": -10.102, "lowest empty": -1.999}, "ωB97M-V_dipole_D": 26.88, "ωB97M-V_SMD_solvation_energy_kJ_per_mol": -387.6, "B3LYP-D4_zero_point_energy_kJ_per_mol": 533.5, "symmetry_number": 1.0, "searched": {"relaxations by the learned potential": 616, "constitutions ranked by DFT": 64, "forms that DFT began to relax": 18}, "other_forms": [{"form": "[Ce(C₃H₂O₄)₂(H₂O)₅]", "spin": "singlet", "shape": "tricapped trigonal prismatic", "donors": {"carboxyl O of C₃H₂O₄": 4, "H₂O": 5}, "free_energy_above_it_with_no_outer_waters_kJ_per_mol": {"ωB97M-V": 14.8, "PBE0-D3(BJ)": 21.0, "r²SCAN-D4": 13.2, "LC-ωPBE-D3(BJ)": 23.1}}, {"form": "[Ce(C₃H₂O₄)₂(H₂O)₃]", "spin": "singlet", "shape": "capped trigonal prismatic", "donors": {"carboxyl O of C₃H₂O₄": 4, "H₂O": 3}, "free_energy_above_it_with_no_outer_waters_kJ_per_mol": {"ωB97M-V": 8.4, "PBE0-D3(BJ)": 0.3, "r²SCAN-D4": 8.3, "LC-ωPBE-D3(BJ)": 0.2}}], "B3LYP-D4_harmonic_wavenumbers_cm⁻¹": "10 26 27 30 45 56 66 76 82 87 88 101 109 117 124 125 128 155 159 164 183 197 200 204 225 233 241 257 260 282 310 322 353 361 375 390 392 439 444 448 486 493 544 549 587 647 648 700 701 789 790 945 954 965 966 972 973 1164 1166 1284 1287 1296 1298 1361 1383 1384 1395 1560 1562 1566 1614 1622 1623 1642 1656 3048 3048 3162 3162 3744 3746 3750 3755 3824 3826 3830 3835", "B3LYP-D4_atoms_Å": "Ce 0.000 0.000 0.000; O -2.001 1.034 0.231; C -2.446 2.219 0.511; O -3.648 2.460 0.650; C -1.420 3.338 0.623; C -0.163 3.017 1.420; O 0.374 1.853 1.237; O 0.322 3.859 2.181; H -1.082 3.552 -0.408; H -1.893 4.243 1.020; O 0.227 1.440 -1.720; C 1.123 2.242 -2.201; O 0.916 2.953 -3.190; C 2.458 2.313 -1.472; C 3.034 0.986 -0.998; O 2.221 0.163 -0.412; O 4.234 0.739 -1.147; H 2.276 2.913 -0.561; H 3.192 2.843 -2.088; O -1.702 -1.696 0.945; O -1.081 -1.060 -2.032; O 0.763 -0.719 2.314; O 0.963 -2.382 -0.258; H -2.610 -1.454 0.704; H -1.612 -2.634 0.711; H -1.577 -0.428 -2.579; H -1.711 -1.768 -1.815; H 1.450 -0.141 2.684; H 1.135 -1.616 2.341; H 0.667 -3.073 0.357; H 1.930 -2.361 -0.177", "forms_compared_with_outer_waters": {"about": "Each is from its own search, and as DFT left it. Their free energies are by ωB97M-V and the learned potential's vibrations, and are unsure by about 10 kJ/mol. ", "forms": [{"form": "[Ce(C₃H₂O₄)₂(H₂O)₄]", "spin": "singlet", "shape": "square antiprismatic", "donors": {"carboxyl O of C₃H₂O₄": 4, "H₂O": 4}, "free_energy_kJ_per_mol": 0}, {"form": "[Ce(C₃H₂O₄)₂(H₂O)₅]", "spin": "singlet", "shape": "capped square antiprismatic", "donors": {"carboxyl O of C₃H₂O₄": 4, "H₂O": 5}, "free_energy_kJ_per_mol": 10}]}, "its_clusters_with_outer_waters": [{"hydrogen_bonds_given_to_the_outer_waters": 7, "hydrogen_bonds_taken_from_them": 6, "ωB97M-V_charge_on_them_e": 0.22, "B3LYP-D4_bonds_to_the_centre_Å": {"carboxyl O of C₃H₂O₄": [2.276, 2.281, 2.304, 2.347], "H₂O": [2.426, 2.432, 2.536, 2.553]}, "ωB97M-V_chemical_potential_less_that_with_no_outer_waters_kJ_per_mol": -24.4}], "the_first_cluster's_B3LYP-D4_atoms_Å": "Ce 0.000 0.000 0.000; O -2.141 0.961 0.019; C -2.620 2.041 0.532; O -3.759 2.100 1.032; C -1.734 3.270 0.512; C -0.402 3.095 1.235; O 0.132 1.917 1.219; O 0.129 4.063 1.789; H -1.480 3.479 -0.542; H -2.263 4.137 0.922; O 0.255 1.545 -1.659; C 1.131 2.365 -2.132; O 0.835 3.323 -2.854; C 2.594 2.133 -1.755; C 2.931 0.700 -1.403; O 2.256 0.171 -0.433; O 3.814 0.076 -2.009; H 2.779 2.749 -0.857; H 3.240 2.499 -2.561; O -1.543 -1.507 1.112; O -0.773 -1.007 -2.074; O 1.131 -0.545 2.203; O 0.860 -2.397 -0.183; H -2.305 -1.127 1.632; H -1.164 -2.267 1.613; H -1.477 -0.564 -2.623; H -1.021 -1.957 -1.992; H 2.012 -0.981 2.073; H 0.614 -1.133 2.773; H 0.197 -2.973 -0.618; H 1.692 -2.477 -0.724; O -2.793 0.125 -3.428; H -3.447 -0.127 -2.730; H -3.050 -0.378 -4.216; O -3.506 -0.395 2.570; H -2.845 -0.061 3.225; H -3.771 0.396 2.062; O -1.405 0.286 4.205; H -1.092 -0.640 4.352; H -0.766 0.670 3.585; O -1.279 -3.689 -1.513; H -2.252 -3.571 -1.306; H -1.236 -4.198 -2.337; O 3.567 -1.425 1.435; H 3.600 -2.364 1.198; H 3.278 -0.971 0.614; O -6.059 0.872 0.074; H -6.516 0.423 0.801; H -5.288 1.318 0.493; O -0.103 -3.575 2.225; H 0.565 -3.224 1.603; H -0.467 -4.368 1.759; O -3.841 -3.298 -0.896; H -3.988 -3.533 0.033; H -3.974 -2.314 -0.940; O -0.993 -5.576 0.589; H -1.087 -4.979 -0.187; H -1.886 -5.919 0.748; O -4.096 -0.622 -1.155; H -3.381 -0.160 -0.659; H -4.920 -0.206 -0.808; O 3.092 -2.609 -1.699; H 3.792 -3.116 -1.261; H 3.453 -1.695 -1.786; O -0.673 -2.351 4.644; H -1.425 -2.791 5.069; H -0.513 -2.860 3.816"}], "run_times": ["a search by a learned potential (OrbMol-v2, with a cheap continuum), with single points by B3LYP-D4 in C-PCM water in PySCF (37 atoms): 1,326 s on 16 vCPUs (AMD EPYC).", "relaxation of the likeliest forms by B3LYP-D4 in C-PCM water, in PySCF, 6 runs (31 to 37 atoms): 1,365 to 5,622 s each on 16 vCPUs (AMD EPYC, Intel Xeon).", "a search by a learned potential (OrbMol-v2, with a cheap continuum), with single points and forces by B3LYP-D4 in C-PCM water in PySCF, 3 runs (34 to 40 atoms): 1,291 to 2,773 s each on 16 vCPUs (AMD EPYC).", "a search by a learned potential (OrbMol-v2, with a cheap continuum and a closed-shell stand-in for the centre), with single points and forces by B3LYP-D4 in C-PCM water in PySCF, 2 runs (34 to 40 atoms): 2,013 to 3,712 s each on 16 vCPUs (AMD EPYC).", "a search by a learned potential (OrbMol-v2, with a cheap continuum), with single points by B3LYP-D4 in C-PCM water in PySCF, 2 runs (3 to 9 atoms): 18 to 68 s each on 8 vCPUs (AMD EPYC).", "relaxation of the likeliest forms by B3LYP-D4 in C-PCM water, in PySCF, 2 runs (3 to 9 atoms): 17 to 71 s each on 4 vCPUs (AMD EPYC).", "vibrations by B3LYP-D4 in C-PCM water, in PySCF, 2 runs (3 to 9 atoms): 5 to 139 s each on 4 vCPUs (AMD EPYC).", "def2-TZVPD single points in PySCF, in four functionals in SMD water, and in ωB97M-V also in C-PCM and a vacuum, 3 runs (3 to 9 atoms): 11 to 154 s each on 4 vCPUs (AMD EPYC).", "def2-TZVPD single points in PySCF, in four functionals in SMD water, and in ωB97M-V also in C-PCM and a vacuum, 11 runs (25 to 34 atoms): 854 to 3,306 s each on 8 vCPUs (AMD EPYC, Intel Xeon).", "vibrations by B3LYP-D4 in C-PCM water, in PySCF, 8 runs (28 to 34 atoms): 1,273 to 4,854 s each on 32 vCPUs (AMD EPYC, Intel Xeon).", "a search for forms with more bound waters by a learned potential (OrbMol-v2, with a cheap continuum), with single points by B3LYP-D4 in C-PCM water in PySCF (34 atoms): 114 s on 16 vCPUs (AMD EPYC).", "a search of outer waters by a learned potential (OrbMol-v2, with a cheap continuum), 8 runs (45 to 70 atoms): 874 to 2,102 s each on 32 vCPUs (AMD EPYC, Intel Xeon).", "relaxation with outer waters by B3LYP-D4 in C-PCM water, in PySCF, 10 runs (67 to 70 atoms): 1,538 to 5,130 s each on 32 vCPUs (AMD EPYC, Intel Xeon).", "a search of outer waters by a learned potential (OrbMol-v2, with a cheap continuum), with a closed-shell stand-in for the centre, 5 runs (67 to 70 atoms): 1,333 to 2,644 s each on 32 vCPUs (AMD EPYC, Intel Xeon).", "def2-TZVPD single points in PySCF, in three functionals in SMD water, 5 runs (67 to 70 atoms): 1,820 to 3,275 s each on 60 vCPUs (Intel Xeon).", "vibrations with outer waters by B3LYP-D4 in C-PCM water, in PySCF, 14 runs (45 to 67 atoms): 1,426 to 8,343 s each on 32 vCPUs (AMD EPYC, Intel Xeon).", "relaxation with outer waters by B3LYP-D4 in C-PCM water, in PySCF, 3 runs (45 atoms): 764 to 1,092 s each on 16 vCPUs (AMD EPYC, Intel Xeon).", "def2-TZVPD single points in PySCF, in three functionals in SMD water, 3 runs (45 atoms): 601 to 664 s each on 16 vCPUs (AMD EPYC).", "def2-TZVPD single points in PySCF, in four functionals in SMD water, and in ωB97M-V also in C-PCM and a vacuum, 5 runs (31 to 37 atoms): 1,198 to 1,835 s each on 16 vCPUs (AMD EPYC)."]}